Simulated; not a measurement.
{"formula": "Ba2Cu4GeSb3", "space_group": "P-4m2", "property": "relaxed structure and formation energy", "method": {"name": "r²SCAN", "program": "dft", "known_error": "On compounds other than oxides and halides in our tests, it missed measured formation enthalpies by 0.06 eV per atom and volumes by 1.6% on average. Its competing phases and elements may have used any of our builds. Put on one zero, their energies agreed within 0.13 meV per atom in nine of ten, but about one magnetic run in fifty ended in another state."}, "notes": ["A learned potential took the relaxation's first steps, and DFT finished it. No distortion of lower symmetry was looked for, except any that an order of spins or orbitals brings, so the crystal may be unstable against one.", "The values with spin–orbit coupling rest on a further run, with no atom moved. All the others leave it out.", "The hull is built from a list of measured and predicted phases of these elements, in the same method. Most of those were relaxed by a learned potential and then loosely by DFT, which in a few left the potential's cell as it was.", "In our tests the cohesive energies of 22 transition metals missed by 0.4 eV per atom on average, and a compound carries its elements' errors in proportion.", "The states at the Fermi level are averaged over about 0.1 eV.", "A label such as Cu1 counts that element's sites, in the structure's order.", "Our list of phases has no other structure of this formula, so none was compared."], "structure": {"cell": {"a": 4.597, "c": 10.733}, "sites": [["Ba", "2g", 0, 0.5, 0.2464], ["Cu", "1a", 0, 0, 0], ["Cu", "1b", 0.5, 0.5, 0], ["Cu", "2g", 0, 0.5, 0.6204], ["Ge", "1c", 0.5, 0.5, 0.5], ["Sb", "1d", 0, 0, 0.5], ["Sb", "2g", 0, 0.5, 0.8721]], "relaxed_in": "r²SCAN", "before_relaxation": {"source": "a calculated one from the Alexandria database", "space_group": "P-4m2", "cell": {"a": 4.621, "c": 10.842}, "sites": [["Ba", "2g", 0, 0.5, 0.2453], ["Cu", "1a", 0, 0, 0], ["Cu", "1b", 0.5, 0.5, 0], ["Cu", "2g", 0, 0.5, 0.6229], ["Ge", "1c", 0.5, 0.5, 0.5], ["Sb", "1d", 0, 0, 0.5], ["Sb", "2g", 0, 0.5, 0.8723]]}}, "values": {"formation_energy_eV_per_atom": -0.503, "energy_above_hull_meV_per_atom": 24, "cohesive_energy_eV_per_atom": 3.62, "band_gap_eV": 0.0, "states_at_fermi_level_per_eV_per_atom": 0.33, "unenhanced_sommerfeld_coefficient_mJ_per_K2_per_mol_of_atoms": 0.78, "density_g_per_cm3": 7.08, "volume_Å3_per_atom": 22.68, "magnetic_order": "none", "formation_energy_with_spin_orbit_eV_per_atom": -0.503, "band_gap_with_spin_orbit_eV": 0.0, "states_at_fermi_level_with_spin_orbit_per_eV_per_atom": 0.33, "dimensions_of_bonding": 3, "is_polar": false, "nearest_neighbours_Å": {"Cu–Ge": 2.64, "Cu–Sb": 2.64, "Ba–Sb": 3.49}, "neighbours": {"Ba": "6 Sb (4 at 3.49 and 2 at 3.56 Å), 8 Cu (4 at 3.50 and 4 at 3.55 Å) and 2 Ge at 3.56 Å [1 more Sb at 4.02 Å]", "Cu1 and Cu2": "4 Sb at 2.68 Å, 4 Cu at 3.25 Å and 4 Ba at 3.50 Å", "Cu3": "2 Ge at 2.64 Å, 3 Sb (2 at 2.64 and 1 at 2.70 Å) and 4 Ba at 3.55 Å", "Ge": "4 Cu at 2.64 Å, 4 Sb at 3.25 Å and 4 Ba at 3.56 Å", "Sb1": "4 Cu at 2.64 Å, 4 Ge at 3.25 Å and 4 Ba at 3.56 Å", "Sb2": "5 Cu (4 at 2.68 and 1 at 2.70 Å) and 4 Ba at 3.49 Å [1 more Ba at 4.02 Å]"}, "lowest_mixture_of_other_formulas": [{"formula": "Ba2Sb3", "space_group": "P2_1/c", "share_of_atoms": 0.5, "formation_energy_eV_per_atom": -1.053, "structure_is_from": "the Materials Project"}, {"formula": "Cu", "share_of_atoms": 0.4}, {"formula": "Ge", "share_of_atoms": 0.1}], "energy_above_that_mixture_meV_per_atom": 24}, "notes_on_the_results": {"notes": ["The formation energy is relative to bcc Ba, fcc Cu, diamond Ge and rhombohedral Sb.", "No lower state came from starting with parallel spins."]}, "run_times": {"relaxation_and_ground_state": ["The learned potential PET-MAD, first guess at the structure, which DFT may not use (10 atoms): 11 s on 4 vCPUs (AMD EPYC).", "r²SCAN single point, 5 runs (10 atoms): from 14 s (144 k-points, light settings) to 28 s (384 k-points) on 4 vCPUs (AMD EPYC), summing to 1.8 min.", "r²SCAN relaxation (10 atoms, 192 k-points, 5 steps): 15 s on 16 vCPUs (AMD EPYC).", "r²SCAN single point with band energies (10 atoms, 196 k-points, bands at 121 k-points): 16 s on 16 vCPUs (AMD EPYC).", "r²SCAN single point with density of states (10 atoms, 147 k-points, 1,176-point k-mesh for the density of states): 16 s on 16 vCPUs (AMD EPYC).", "r²SCAN+SOC single point with density of states (10 atoms, 147 k-points, 1,176-point k-mesh for the density of states): 60 s on 16 vCPUs (AMD EPYC).", "Together these used 36 vCPU-minutes."]}}